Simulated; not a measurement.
{"formula": "Rb2CaCu3F12", "space_group": "C2/m", "property": "electric field gradients and quadrupole couplings", "method": {"name": "r²SCAN", "program": "dft", "known_error": "In our tests on 74 crystals, none a known magnet or with a U, 83 quadrupole couplings lay typically 10% from the measured ones, but small ones can be far off, and in four salts with nearly degenerate d orbitals Fe's Mössbauer splittings were mostly 1.6 to 3 times too large."}, "notes": ["The gradients are for atoms at rest. Vzz is the tensor's principal value of largest size. A coupling is the size of eQVzz/h, for the isotope's tabulated quadrupole moment Q (Stone, IAEA, INDC(NDS)-0833, 2021). A site's number counts its element's sites in the structure's order.", "The gradients are those of the magnetic state, whose order, uneven filling of the orbitals or slight distortion can give a site a gradient or an asymmetry that the structure's symmetry forbids. Where it makes a site's atoms differ, the largest is given. An NQR line leaves out the hyperfine field of that order, which would split it.", "The remaining notes are on the crystal's structure and ground state.", "Without a U, r²SCAN can turn an insulating oxide or halide with moments into a metal.", "r²SCAN can give a metal moments that are too large, or that the real one lacks, and can choose the wrong order."], "caution": "Some of these results are doubtful; see the notes after them.", "values": {"sites": {"Rb": {"Vzz_1e21_V_per_m2": -1.14, "asymmetry": 0.08, "isotope": "87Rb", "quadrupole_coupling_size_MHz": 3.67, "highest_NQR_line_MHz": 1.84}, "Ca": {"Vzz_1e21_V_per_m2": 4.29, "asymmetry": 0.33, "isotope": "43Ca", "quadrupole_coupling_size_MHz": 4.24, "highest_NQR_line_MHz": 0.898}, "Cu1": {"Vzz_1e21_V_per_m2": 3.36, "asymmetry": 0.4, "Vzz_axis": "towards a neighbouring F", "isotope": "63Cu", "quadrupole_coupling_size_MHz": 17.9, "highest_NQR_line_MHz": 9.17}, "Cu2": {"Vzz_1e21_V_per_m2": -8.78, "asymmetry": 0.06, "Vzz_axis": "towards a neighbouring F", "isotope": "63Cu", "quadrupole_coupling_size_MHz": 46.7, "highest_NQR_line_MHz": 23.4}, "F1": {"Vzz_1e21_V_per_m2": 11.7, "asymmetry": 0.21}, "F2": {"Vzz_1e21_V_per_m2": 15.2, "asymmetry": 0.22}, "F3": {"Vzz_1e21_V_per_m2": 15.9, "asymmetry": 0.25}, "F4": {"Vzz_1e21_V_per_m2": 11.0, "asymmetry": 0.18}}}, "structure": {"cell": {"a": 12.34, "b": 7.414, "c": 7.097, "beta": 123.93}, "sites": [["Rb", "4i", 0.3779, 0, 0.6029], ["Ca", "2a", 0, 0, 0], ["Cu", "2c", 0, 0, 0.5], ["Cu", "4e", 0.25, 0.25, 0], ["F", "4i", 0.1046, 0, 0.3878], ["F", "4i", 0.3052, 0, 0.0796], ["F", "8j", 0.0997, 0.1926, 0.7101], ["F", "8j", 0.1487, 0.2268, 0.1221]], "relaxed_in": "r²SCAN", "starting_structure": "a calculated one from the Alexandria database"}, "ground_state": {"method": "r²SCAN", "program": "dft", "energy_above_hull_meV_per_atom": 9, "magnetic_order": "ferrimagnetic", "kind_of_order_is_decided_in_this_method": false}, "notes_on_the_results": {"notes": ["At Cu1, a coarser mesh of k-points changes the gradient by 24%.", "At Cu2, a coarser mesh of k-points changes the gradient by 6%.", "By Löwdin's projections, Cu1's d orbitals hold 8.88 electrons, and dxy + dx²−y² − (dxz + dyz)/2 − dz² is +0.19, with z along the axis of Vzz; Cu2's d orbitals hold 8.89 electrons, and dxy + dx²−y² − (dxz + dyz)/2 − dz² is −0.24, with z along the axis of Vzz. These counts move charge from anions to cations, so they compare only between sites with like neighbours, and to about 0.03 electron. A positive imbalance makes Vzz more positive, but uneven p orbitals, which aren't counted, often outweigh it.", "At Rb, Ca, F1, F2, F3 and F4, a coarser mesh of k-points may change the gradient by up to a quarter, or by 0.04 × 10²¹ V/m² where it is small.", "The remaining notes are on the crystal's structure and ground state.", "The crystal's relaxation began in space group R-3m with 18 atoms in the primitive cell, and didn't keep that symmetry.", "The magnetic order is undecided, since the lowest states are too close to rank with confidence.", "A non-collinear magnetic order, of which none was calculated, is likely to be lower.", "The ground state's Fermi level lies about 0.5 eV above a gap of about 0.5 eV, with 1 electron between them for every 18 atoms."]}, "run_times": {"this_property": ["r²SCAN single point with electric field gradients, 2 runs (18 atoms, spin-polarised): 71 s (7×7×7 k-mesh) and 3.0 min (9×9×9 k-mesh) on 16 vCPUs (Intel Xeon).", "r²SCAN single point (18 atoms, 400 k-points, spin-polarised): 2.8 min on 16 vCPUs (Intel Xeon).", "Together these used 1.9 vCPU-hours."]}}